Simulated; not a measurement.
{"material": "amorphous Si₆₇B₃₃ oxide", "nominal_atomic_percent": {"B": 11.64, "O": 64.73, "Si": 23.63}, "how_its_cells_were_made": "The learned potential PET-MAD-S 1.6 cooled 6 melts of about 102 atoms (starting temperature 4200 to 4500 K) at 120 K/ps, with its pressure corrected to DFT's, to 45% of their starting temperature, and then to 300 K in a few ps. VASP, in r²SCAN+rVV10 without spin, then relaxed each glass's atoms and volume at 0 K. Springs kept the hot anions from pairing. So fast a quench leaves more disorder than a real glass has, and the composition may really crystallise or unmix.", "caution": "Some of these results are doubtful; see the notes after them.", "cell": "Number 5 of 6. One cell's values scatter about the glass's.", "atoms_in_the_cell": {"B": 12, "O": 66, "Si": 24}, "structure": {"method": "A learned potential's quench, last relaxed in r²SCAN+rVV10 by our DFT code.", "cubic_cell_side_angstrom": 11.284, "positions_angstrom": {"B": [[0.08, 0.28, 4.94], [10.94, 8.01, 9.42], [0.05, 9.15, 5.34], [5.05, 7.05, 7.31], [5.54, 2.84, 0.62], [5.63, 6.55, 2.92], [7.81, 0.59, 10.74], [9.02, 8.31, 5.78], [0.81, 10.21, 9.81], [1.67, 6.43, 8.99], [1.68, 1.21, 9.51], [1.64, 9.02, 0.69]], "O": [[7.72, 6.31, 8.67], [5.67, 5.37, 3.6], [9.17, 3.75, 1.14], [4.63, 0.6, 5.67], [3.87, 10.21, 3.66], [0.84, 7.91, 0.78], [7.91, 8.0, 5.08], [9.18, 7.97, 7.09], [4.67, 5.88, 7.87], [5.36, 5.94, 10.41], [5.71, 1.97, 11.06], [5.82, 9.58, 5.33], [3.54, 0.52, 1.61], [8.7, 1.35, 0.17], [8.88, 1.89, 7.33], [0.1, 9.27, 9.14], [0.87, 3.34, 2.79], [7.3, 10.74, 0.03], [3.37, 4.22, 3.11], [1.67, 5.93, 7.73], [9.98, 9.02, 5.13], [5.84, 7.72, 3.55], [1.0, 1.12, 1.37], [2.61, 9.24, 1.61], [5.53, 10.77, 7.8], [1.85, 5.64, 5.17], [0.84, 0.17, 9.22], [7.62, 0.9, 9.41], [6.08, 0.24, 3.53], [5.39, 3.79, 1.49], [0.75, 1.03, 4.01], [4.78, 8.23, 7.97], [2.6, 1.07, 10.51], [9.49, 4.93, 10.09], [3.84, 3.94, 9.35], [1.66, 5.4, 1.36], [5.55, 2.79, 3.94], [1.66, 2.39, 8.8], [7.25, 8.9, 8.58], [10.19, 0.71, 5.48], [2.96, 3.76, 6.89], [10.01, 1.7, 2.49], [2.81, 6.35, 9.77], [5.69, 7.04, 6.11], [0.47, 6.84, 3.16], [0.82, 8.03, 5.46], [6.31, 1.93, 7.35], [5.36, 6.55, 1.59], [0.64, 10.37, 5.29], [7.68, 5.77, 0.51], [6.77, 8.13, 0.06], [9.42, 4.86, 7.43], [1.45, 9.96, 10.99], [2.73, 2.99, 0.95], [9.57, 3.36, 5.24], [0.51, 6.96, 9.47], [7.75, 1.57, 4.94], [0.43, 3.94, 6.56], [9.59, 7.86, 9.6], [5.2, 9.79, 1.4], [3.88, 1.56, 8.0], [5.17, 9.7, 10.08], [7.47, 2.13, 2.35], [10.51, 5.87, 5.25], [7.6, 3.59, 8.89], [10.33, 6.06, 1.05]], "Si": [[7.6, 2.07, 8.31], [3.8, 10.26, 2.04], [6.3, 6.6, 0.28], [5.07, 10.79, 4.57], [5.69, 9.4, 8.59], [9.17, 5.16, 0.37], [8.4, 7.78, 8.5], [9.11, 1.88, 5.73], [6.31, 8.07, 5.05], [6.74, 1.7, 3.71], [3.11, 2.94, 8.29], [6.13, 9.63, 0.1], [2.15, 4.03, 2.05], [1.79, 4.81, 6.57], [4.97, 4.02, 3.08], [0.6, 6.6, 4.74], [5.09, 0.89, 7.2], [8.55, 4.9, 8.77], [10.27, 4.52, 6.12], [0.32, 1.81, 2.68], [2.48, 1.39, 0.77], [4.18, 5.54, 9.38], [8.84, 2.22, 1.51], [0.5, 6.54, 1.58]]}}, "density": {"method": "The volume that VASP's r²SCAN+rVV10 gave after the learned potential's quench.", "known_error": "It was 4% from the measured density (root mean square) in 45 oxide glasses and dense films.", "g_per_cm3": 2.15}, "thermal_conductivity": {"method": "Calculated by the harmonic theory of Allen and Feldman, in r²SCAN+rVV10 without spin, by our plane-wave PAW DFT code. That relaxed the cell's atoms again at its volume, to 0.003 eV/Å, and found its force constants by perturbation theory, at 500 eV and Γ. They were interpolated to 4×4×4 wavevectors, with the long-ranged forces of the Born charges. A mode's diffusivity sums its couplings to the others by the heat flux, and we gave that sum's delta function a Gaussian's standard deviation of 1.6 meV, which is four spacings of the lower half of the modes. The modes have Bose–Einstein statistics, and the structure is frozen at every temperature. Anharmonicity, the long free paths of sound waves, any electrons' heat and a film's interfaces are left out.", "known_error": "It usually reads low, and it failed its check on films. For about 55 bulk oxide glasses at room temperature, it gave a median 0.8 of the measured value, and 0.65 to 1.1 for eight in ten. About a quarter of those were measured as diffusivities, which we multiplied by our own heat capacities. For 19 oxide and nitride films the median was 0.8 too, but that range was 0.5 to 1.6, and it predicted the changes between one laboratory's films no better than assuming none. In–Zn and In–Ga–Zn oxides read 0.45 to 0.75, and no oxide of Hf or Zr could be checked. Other temperatures are nearly unchecked, and the cold values can be much lower still, as Si₃N₄'s was at 100 K.", "at_300_k_w_per_m_k": 0.869, "along_x_y_and_z_at_300_k_w_per_m_k": [0.771, 1.07, 0.769], "by_temperature_w_per_m_k": {"100 K": 0.429, "150 K": 0.596, "200 K": 0.715, "250 K": 0.803, "300 K": 0.869, "400 K": 0.963, "500 K": 1.02, "600 K": 1.07}}, "dielectric_response": {"method": "Perturbation theory in r²SCAN+rVV10 by our DFT code, on a shifted 2×2×2 mesh, with the ions' part from the harmonic modes at Γ. One soft mode can dominate that part in a cell.", "known_error": "These weren't themselves checked against measurements. In 356 oxide cells both constants were a median 2% above those of a method in VASP, whose static constant erred by about 25% against measured oxides. That one was 1.6 to 1.8 times too high for five of nine films with much La or Zr, and only 0.4 to 0.6 of the four highest measured constants, those of Nb₂O₅, SrTa₂O₆, LaLuO₃ and a bismuth borate.", "electronic_dielectric_constant": 2.17, "static_dielectric_constant": 3.75, "mean_born_charges_e": {"B": 2.24, "O": -1.6, "Si": 3.27}}, "notes_on_the_results": {"caution": ["In this cell, as last relaxed in r²SCAN+rVV10 by our DFT code, boron has only two neighbours within 2 Å at 1 of 12 sites. The learned potential's fast quench often leaves such atoms, which a real glass needn't have. In r²SCAN+rVV10, cells with them typically have a harmonic mode at 1,800 to 2,100 cm⁻¹, which cells without them lack."]}, "run_times": ["r²SCAN+rVV10 relaxation, perturbation theory with a field and Allen–Feldman sums in our DFT code (102 atoms): 395 s on 16 vCPUs (AMD EPYC)."]}